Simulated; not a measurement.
{"formula": "CaSiO3", "space_group": "P-1", "property": "lattice thermal conductivity", "of": {"temperature_K": 300}, "method": {"name": "the phonons' Boltzmann equation with three-phonon, four-phonon and isotope scattering, and wave-like tunnelling between branches, on forces from r²SCAN", "program": "The DFT code, phono3py 4.13 and FourPhonon 1.3, with our own scripts for the force constants", "known_error": "In our test of r²SCAN near 300 K on 44 crystals that are bonded in three dimensions, it lay typically 13% above single crystals' measured values and 50% above polycrystals', and one in ten was off by a factor of 2."}, "notes": ["The conductivity is a mean over directions, for the perfect lattice as it is at 0 K, whether or not that survives to this temperature.", "The force constants were fitted to the forces in 142 randomly displaced supercells, with Born charges found by perturbation theory with r²SCAN.", "The strongest bonds set the cubic forces' share, which says little of a loosely held atom.", "The carriers' medians are weighted by the heat that each mode carries, and that of the free path needn't be the product of the other two. These medians follow whichever modes still carry the heat, so more scattering can raise them.", "Branches are counted from the lowest at each wavevector.", "The phonons' mesh has 175 wavevectors, and a listed mode's share of the heat is that of all its equivalent wavevectors together. The modes nearest Γ also stand for the longer waves that the mesh misses, so their shares, and those of the lowest frequencies, depend on the mesh.", "Tunnelling between branches is in the conductivity, and is left out of the shares of the heat and of the medians.", "The grains' walls are taken to scatter every phonon. The values by axis within one grain have the bulk crystal's tunnelling.", "An element's sites are numbered in the order in which the structure lists them.", "Wavevectors q are in the reciprocal axes of the conventional cell.", "The remaining notes are on the crystal's structure and ground state.", "The gap in r²SCAN is typically 20 to 30% too narrow, by our tests."], "values": {"conductivity_W_per_m_K": 4.6, "conductivity_by_axis_W_per_m_K": {"a": 4.4, "b": 5.8, "c": 3.7}, "principal_conductivities_W_per_m_K": [3.5, 4.7, 5.8], "isotopically_pure_conductivity_W_per_m_K": 4.7, "conductivity_in_100_nm_grains_W_per_m_K": 3.3, "conductivity_by_axis_within_one_100_nm_grain_W_per_m_K": {"a": 3.1, "b": 4.2, "c": 2.7}, "frequency_below_which_heat_is_carried_in_100_nm_grains_cm-1": {"50%": 83, "90%": 296}, "percent_of_heat_by_the_lowest_three_branches_in_100_nm_grains": 63, "lattice_thermal_diffusivity_mm2_per_s": 2.2, "isochoric_heat_capacity_MJ_per_m3_K": 2.13, "heat_carriers": {"median_free_path_nm": 39, "median_speed_km_per_s": 3.9, "median_lifetime_ps": 7.9, "percent_of_heat_capacity_that_carries_half_the_heat": 0.65}, "frequency_below_which_heat_is_carried_cm-1": {"50%": 71, "90%": 218}, "percent_of_heat_by_frequency_cm-1": {"0 to 50": 27, "50 to 100": 47, "100 to 150": 9, "150 to 200": 5, "200 to 250": 3, "250 to 300": 2, "300 to 350": 1, "350 to 400": 1, "400 to 450": 1, "over 450": 4}, "percent_of_heat_by_branch": {"1": 34, "2": 25, "3": 15, "4": 2, "5": 2, "6": 1, "7 to 90": 21}, "modes_that_carry_the_most_heat": [{"branch": 1, "at": "q = (0, 1/5, 0)", "equivalent_wavevectors": 2, "frequency_cm-1": 37, "speed_km_per_s": 4.0, "lifetime_ps": 47, "percent_of_heat": 4.6}, {"branch": 2, "at": "q = (1/7, 0, 0)", "equivalent_wavevectors": 2, "frequency_cm-1": 26, "speed_km_per_s": 3.9, "lifetime_ps": 60, "percent_of_heat": 3.7}, {"branch": 1, "at": "q = (1/7, 0, 0)", "equivalent_wavevectors": 2, "frequency_cm-1": 22, "speed_km_per_s": 4.0, "lifetime_ps": 57, "percent_of_heat": 3.6}, {"branch": 3, "at": "q = (1/7, 0, 0)", "equivalent_wavevectors": 2, "frequency_cm-1": 54, "speed_km_per_s": 7.6, "lifetime_ps": 13, "percent_of_heat": 3.0}, {"branch": 3, "at": "q = (0, 1/5, 0)", "equivalent_wavevectors": 2, "frequency_cm-1": 77, "speed_km_per_s": 7.6, "lifetime_ps": 8.4, "percent_of_heat": 3.0}, {"branch": 1, "at": "q = (0, 1/5, −1/5)", "equivalent_wavevectors": 2, "frequency_cm-1": 40, "speed_km_per_s": 3.7, "lifetime_ps": 35, "percent_of_heat": 2.8}, {"branch": 3, "at": "q = (0, 0, 1/5)", "equivalent_wavevectors": 2, "frequency_cm-1": 65, "speed_km_per_s": 7.1, "lifetime_ps": 8.7, "percent_of_heat": 2.4}, {"branch": 2, "at": "q = (0, 1/5, −1/5)", "equivalent_wavevectors": 2, "frequency_cm-1": 49, "speed_km_per_s": 4.1, "lifetime_ps": 23, "percent_of_heat": 2.2}], "heat_capacity_weighted_anharmonic_linewidth_percent_of_frequency": 2.0, "cubic_forces_at_classical_thermal_displacements_percent_of_harmonic": 14, "four_phonon_percent_of_heat_carrying_phonons_scattering": 9, "tunnelling_percent_of_conductivity": 13}, "measured": ["Measured: thermal conductivity 2.5 W/(m K) (wollastonite).", "Measured: thermal conductivity 4.03 W/(m K) (wollastonite, polycrystal, 298 K).", "Measured: thermal conductivity 4.03 W/(m K) (wollastonite, polycrystal, 298 K, mineral aggregate, average over orientations)."], "structure": {"cell": {"a": 7.075, "b": 7.32, "c": 7.925, "alpha": 103.42, "beta": 95.33, "gamma": 90.05}, "sites": [["Ca", "2i", 0.0289, 0.2509, 0.0054], ["Ca", "2i", 0.2602, 0.9235, 0.6996], ["Ca", "2i", 0.2633, 0.4293, 0.7039], ["Si", "2i", 0.2302, 0.5462, 0.3152], ["Si", "2i", 0.2308, 0.1119, 0.3149], ["Si", "2i", 0.4434, 0.7763, 0.103], ["O", "2i", 0.0346, 0.5634, 0.1983], ["O", "2i", 0.0357, 0.036, 0.1963], ["O", "2i", 0.2348, 0.1266, 0.5183], ["O", "2i", 0.2358, 0.6328, 0.5199], ["O", "2i", 0.2724, 0.3208, 0.2801], ["O", "2i", 0.2998, 0.731, 0.9288], ["O", "2i", 0.3298, 0.2267, 0.9021], ["O", "2i", 0.4063, 0.6293, 0.2296], ["O", "2i", 0.4075, 0.9877, 0.2273]], "relaxed_in": "r²SCAN", "starting_structure": "a measured one from the Crystallography Open Database"}, "ground_state": {"method": "r²SCAN", "program": "dft", "energy_above_hull_meV_per_atom": 0, "magnetic_order": "none"}, "notes_on_the_results": {"notes": ["The direction of the lowest principal value lies 23° from c.", "The conductivity would be 10% higher without four-phonon scattering, and unchanged in the relaxation-time approximation.", "Our own correction for the longest sound waves, which phono3py's mesh samples poorly, gives 16% of the conductivity.", "Tunnelling isn't calculated again for the mean values without four-phonon scattering, with one isotope of each element and in grains, but is held at 0.61 W/(m K).", "By the fitted force constants, the lowest optical mode at Γ is 81 cm⁻¹, with 41% of its kinetic energy on Ca (22% on Ca3 and 20% on Ca2), 38% on O and 21% on Si; and the lowest mode of the waves that double the cell, at q = (0, 0, 1/2), is 52 cm⁻¹, moving the atoms mostly along a, with 42% of its kinetic energy on Ca (15% on Ca3 and 14% on Ca2), 38% on O and 20% on Si.", "A separate calculation of its harmonic spectrum, by frozen waves, found no imaginary mode at its own wavevectors."]}, "run_times": {"this_property": ["Drawing of randomly displaced supercells: 8 s on 4 vCPUs (AMD EPYC).", "r²SCAN single point, 144 runs: from 8 s (90 atoms, 4 k-points) to 61 s (150 atoms, 2×2×2 k-mesh) on 16 vCPUs (AMD EPYC), summing to 44 min.", "r²SCAN single point, 2 runs (90 atoms, 2 k-points): 17 to 18 s each on 4 vCPUs (AMD EPYC).", "r²SCAN DFPT permittivity and Born charges with their ground state (30 atoms, 24 k-points, further k-points of its own for the field's response): 25 s on 16 vCPUs (AMD EPYC).", "phono3py and FourPhonon, phonon Boltzmann transport with three-phonon scattering and randomly sampled four-phonon processes, after a fit of force constants to given forces (30 atoms, 175 three-phonon q-points): 30 min on 32 vCPUs (AMD EPYC).", "Together these used 28 vCPU-hours."]}}